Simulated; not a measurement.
{"series": "Loss of F from MoFₙO₄₋ₙ as a radical, in the gas", "what_changes": "the number of F ligands, n", "about": "These values are gathered from the members' own records, and the series may have further members that aren't given here. A pair of members is compared in the methods that have both. The methods disagree on it if two put it in opposite orders, each by more than any stated margin, and it's otherwise too close to tell if one is within that margin. Signs are counted likewise. A percentage is null where the mean size is within the margin. Agreement between methods doesn't show that they're right.", "quantities": [{"quantity": "the reaction's enthalpy at 298 K, in kJ/mol", "methods_and_checks": ["Single points, in Gaussian bases, on PBE0-D3(BJ) structures, with shared vibrational and spin–orbit terms. CCSD(T) is in a triple-zeta basis, with MP2's correction to quadruple zeta. A member may never have been made. The check that follows covers only the members that are marked as within it. On 30 measured transition metals' bond enthalpies (nearly all to F, Cl or methyl, and none of them to Zr or Hf), ωB97M-V is off by a mean of 18 kJ/mol (4.8%), and passes the marks that were set beforehand."], "members": [{"member": "MoO2F2", "note": "It's within the check.", "ωB97M-V": 540.8, "PBE0-D3(BJ)": 538.9, "r²SCAN-D4": 563.9, "ωB97M(2)": 545.2, "CCSD(T)": 537.7}, {"member": "MoOF3", "note": "It's within the check.", "ωB97M-V": 447.8, "PBE0-D3(BJ)": 442.9, "r²SCAN-D4": 471.1, "ωB97M(2)": 451.4, "CCSD(T)": 440.4}, {"member": "MoF4", "note": "It's within the check.", "ωB97M-V": 435.5, "PBE0-D3(BJ)": 430.4, "r²SCAN-D4": 455.9, "ωB97M(2)": 437.8, "CCSD(T)": 426.5}], "agreement": {"margin": 4.0, "all methods": {"on_each_member's_sign": {"agree": 3, "disagree": 0}, "on_each_pair's_order": {"agree": 3, "disagree": 0}}, "PBE0-D3(BJ) against ωB97M-V": {"on_each_member's_sign": {"agree": 3, "disagree": 0}, "on_each_pair's_order": {"agree": 3, "disagree": 0}, "mean_difference": -3.97, "mean_absolute_difference_as_percent_of_the_mean_size": 0.8, "mean_absolute_difference_in_changes_between_members_as_percent_of_their_mean_size": 3.0}, "r²SCAN-D4 against ωB97M-V": {"on_each_member's_sign": {"agree": 3, "disagree": 0}, "on_each_pair's_order": {"agree": 3, "disagree": 0}, "mean_difference": 22.3, "mean_absolute_difference_as_percent_of_the_mean_size": 4.7, "mean_absolute_difference_in_changes_between_members_as_percent_of_their_mean_size": 2.8}, "ωB97M(2) against ωB97M-V": {"on_each_member's_sign": {"agree": 3, "disagree": 0}, "on_each_pair's_order": {"agree": 3, "disagree": 0}, "mean_difference": 3.43, "mean_absolute_difference_as_percent_of_the_mean_size": 0.7, "mean_absolute_difference_in_changes_between_members_as_percent_of_their_mean_size": 2.0}, "CCSD(T) against ωB97M-V": {"on_each_member's_sign": {"agree": 3, "disagree": 0}, "on_each_pair's_order": {"agree": 3, "disagree": 0}, "mean_difference": -6.5, "mean_absolute_difference_as_percent_of_the_mean_size": 1.4, "mean_absolute_difference_in_changes_between_members_as_percent_of_their_mean_size": 5.6}}}, {"quantity": "the length of the bond that breaks, in Å", "methods_and_checks": ["Relaxed in PBE0-D3(BJ), in the DFT code. On 33 measured gas-phase bond lengths, PBE0-D3(BJ) is off by a mean of 0.009 Å (0.5%), and passes the marks that were set beforehand."], "members": [{"member": "MoO2F2", "PBE0-D3(BJ)": 1.838}, {"member": "MoOF3", "PBE0-D3(BJ)": 1.852}, {"member": "MoF4", "PBE0-D3(BJ)": 1.848}]}]}